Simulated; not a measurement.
{"formula": "Sr10Cu5WMo4O30", "space_group": "C2/m", "property": "relaxed structure and formation energy", "method": {"name": "r²SCAN+U (U = 3 eV on Cu, 3 eV on W and 2.7 eV on Mo)", "program": "dft", "known_error": "On oxides, oxysalts and halides of mono- and divalent Cu in our tests, each left out of the fit of its elements' energies, it missed measured formation enthalpies by 0.02 eV per atom on average. Its competing phases and elements may have used any of our builds. Put on one zero, their energies agreed within 0.13 meV per atom in nine of ten, but about one magnetic run in fifty ended in another state."}, "notes": ["A learned potential took the relaxation's first steps, and DFT finished it. No distortion of lower symmetry was looked for, except any that an order of spins or orbitals brings, so the crystal may be unstable against one.", "The values with spin–orbit coupling rest on a further run, with no atom moved and the spins started along c. All the others leave it out.", "The hull is built from a list of measured and predicted phases of these elements, in the same method. Most of those were relaxed by a learned potential and then loosely by DFT, which in a few left the potential's cell as it was.", "The energies of the metals with a U, and of O₂, F₂ and Cl₂, each have a shift that is fitted to measured formation enthalpies.", "A label such as Sr1 counts that element's sites, in the structure's order.", "Our list of phases has no other structure of this formula, so none was compared.", "The relaxed crystal is itself among the listed phases, one from the Materials Project.", "The formation energy isn't corrected for spin–orbit coupling.", "In our tests on ten oxides and oxychlorides of divalent Cu, the gap in r²SCAN with a U missed measured ones by 0.4 eV on average, and was from 1.0 too narrow to 0.4 too wide.", "r²SCAN+U can choose the wrong magnetic order, or give one to a crystal that really has none."], "caution": "Some of these results are doubtful; see the notes after them.", "structure": {"cell": {"a": 7.639, "b": 8.478, "c": 19.473, "beta": 101.31}, "sites": [["Sr", "4g", 0, 0.2499, 0], ["Sr", "8j", 0.0999, 0.2499, 0.1998], ["Sr", "8j", 0.1997, 0.2499, 0.3994], ["Cu", "2c", 0, 0, 0.5], ["Cu", "4i", 0.2, 0, 0.9001], ["Cu", "4i", 0.3999, 0, 0.2998], ["W", "2d", 0, 0.5, 0.5], ["Mo", "4i", 0.1002, 0, 0.7002], ["Mo", "4i", 0.3, 0, 0.0999], ["O", "4h", 0, 0.274, 0.5], ["O", "4i", 0.0446, 0, 0.0813], ["O", "4i", 0.0973, 0, 0.6018], ["O", "4i", 0.1029, 0, 0.7986], ["O", "4i", 0.1553, 0, 0.3183], ["O", "4i", 0.2443, 0, 0.4811], ["O", "4i", 0.2973, 0, 0.0015], ["O", "4i", 0.3027, 0, 0.1983], ["O", "4i", 0.3556, 0, 0.7188], ["O", "4i", 0.4447, 0, 0.8815], ["O", "4i", 0.4977, 0, 0.4014], ["O", "8j", 0.1001, 0.2258, 0.7002], ["O", "8j", 0.2001, 0.2743, 0.9001]], "relaxed_in": "r²SCAN+U (U = 3 eV on Cu, 3 eV on W and 2.7 eV on Mo)", "before_relaxation": {"source": "a calculated one from the Materials Project", "space_group": "C2/m", "cell": {"a": 7.774, "b": 8.493, "c": 19.828, "beta": 101.29}, "sites": [["Sr", "4g", 0, 0.25, 0], ["Sr", "8j", 0.0999, 0.25, 0.1999], ["Sr", "8j", 0.1997, 0.25, 0.3994], ["Cu", "2c", 0, 0, 0.5], ["Cu", "4i", 0.2, 0, 0.9], ["Cu", "4i", 0.3997, 0, 0.2996], ["W", "2d", 0, 0.5, 0.5], ["Mo", "4i", 0.1001, 0, 0.7001], ["Mo", "4i", 0.3, 0, 0.0999], ["O", "4h", 0, 0.2703, 0.5], ["O", "4i", 0.0446, 0, 0.0817], ["O", "4i", 0.0964, 0, 0.6016], ["O", "4i", 0.1035, 0, 0.7985], ["O", "4i", 0.1554, 0, 0.3182], ["O", "4i", 0.2443, 0, 0.4815], ["O", "4i", 0.2965, 0, 0.0016], ["O", "4i", 0.3035, 0, 0.1984], ["O", "4i", 0.3555, 0, 0.7183], ["O", "4i", 0.4446, 0, 0.8817], ["O", "4i", 0.4967, 0, 0.4014], ["O", "8j", 0.1, 0.2296, 0.7], ["O", "8j", 0.2, 0.2704, 0.9]]}}, "values": {"formation_energy_eV_per_atom": -2.396, "energy_above_hull_meV_per_atom": 31, "band_gap_eV": 1.91, "density_g_per_cm3": 6.02, "volume_Å3_per_atom": 12.37, "magnetic_order": "antiferromagnetic", "kind_of_order_is_decided_in_this_method": true, "net_moment_μB_per_formula_unit": 0.0, "band_gap_with_spin_orbit_eV": 1.91, "dimensions_of_bonding": 3, "is_polar": false, "nearest_neighbours_Å": {"Mo–O": 1.91, "W–O": 1.92, "Cu–O": 1.97, "Sr–O": 2.62}, "neighbours": {"Sr1, Sr2 and Sr3": "12 O (8 at 2.62 to 2.72 and 4 at 3.10 to 3.11 Å) [distorted SrO₁₂ cuboctahedron]", "Cu1, Cu2 and Cu3": "6 O (4 at 1.97 to 1.98 and 2 at 2.32 to 2.33 Å) [CuO₆ octahedron, uneven bonds]", "W": "6 O at 1.92 Å [WO₆ octahedron]", "Mo1 and Mo2": "6 O at 1.91 Å [MoO₆ octahedron]", "O1": "1 W at 1.92 Å, 1 Cu at 2.32 Å (W–O–Cu 180°) and 4 Sr at 2.72 Å", "O2, O3, O4, O5, O7, O8, O9 and O10": "1 Mo at 1.91 Å, 1 Cu at 1.97 to 1.98 Å (Mo–O–Cu 159°) and 4 Sr (2 at 2.62 to 2.63 and 2 at 3.10 Å)", "O6 and O11": "1 W at 1.92 Å, 1 Cu at 1.97 Å (W–O–Cu 159°) and 4 Sr (2 at 2.63 and 2 at 3.10 to 3.11 Å)", "O12 and O13": "1 Mo at 1.91 Å, 1 Cu at 2.32 to 2.33 Å (Mo–O–Cu 180°) and 4 Sr at 2.70 to 2.71 Å"}, "shortest_distances_of_other_pairs_Å": {"Sr–Cu": 3.43, "Sr–Mo": 3.43, "Sr–W": 3.44, "Sr–Sr": 3.81, "Cu–Mo": 3.82, "Cu–W": 3.82}, "lowest_mixture_of_other_formulas": [{"formula": "SrMoO4", "space_group": "I4_1/a", "share_of_atoms": 0.48, "formation_energy_eV_per_atom": -2.678, "structure_is_from": "the Materials Project"}, {"formula": "SrCuO2", "space_group": "Cmcm", "share_of_atoms": 0.24, "formation_energy_eV_per_atom": -1.993, "structure_is_from": "the Materials Project"}, {"formula": "Sr3WO6", "space_group": "Cc", "share_of_atoms": 0.2, "formation_energy_eV_per_atom": -2.989, "structure_is_from": "the Materials Project"}, {"formula": "CuO", "space_group": "C2/c", "share_of_atoms": 0.08, "formation_energy_eV_per_atom": -0.813, "structure_is_from": "the Materials Project"}], "energy_above_that_mixture_meV_per_atom": 31}, "notes_on_the_results": {"notes": ["Through their 12 O, Sr1 and Sr2 each share faces with 6 Sr, 4 Cu and 4 Mo, and corners with 12 Sr. Through its 12 O, Sr3 shares faces with 6 Sr, 4 Cu, 2 W and 2 Mo, and corners with 12 Sr. Through its 6 O, Cu1 shares faces with 8 Sr, and corners with 4 W and 2 Mo. Through its 6 O, Cu2 shares faces with 8 Sr, and corners with 6 Mo. Through its 6 O, Cu3 shares faces with 8 Sr, and corners with 1 W and 5 Mo. Through its 6 O, W shares faces with 8 Sr, and corners with 6 Cu. Through its 6 O, each Mo shares faces with 8 Sr, and corners with 6 Cu.", "The formation energy is relative to fcc Sr (ferromagnetic in r²SCAN, unlike the real metal; the moments lower that metal by about 8 meV per Sr atom), Cu's fitted energy, W's fitted energy, Mo's fitted energy and O₂'s fitted energy.", "Occupations of the d shells' natural orbitals, out of 1 for each spin, with U = 3 eV on Cu and 2.7 eV on Mo and 3 eV on W: Cu1, majority 1.00 × 2, 0.99 × 3 and minority 1.00, 0.99 × 3, 0.31; Cu2, majority 1.00 × 2, 0.99 × 2, 0.98 and minority 0.99 × 4, 0.32; Cu3, majority 1.00 × 2, 0.99 × 3 and minority 1.00, 0.99 × 3, 0.31; W, 0.40, 0.39, 0.35 × 3 in both spins. Other sites are left out.", "The electrons with a U may settle in several states, and this is the lowest that a search found in this cell.", "Whether the band gap is direct is left open, since the calculated cell, of 100 atoms, is nearly 10 copies of a smaller one, whose bands it folds together."]}, "run_times": {"relaxation_and_ground_state": ["The learned potential PET-MAD, first guess at the structure, which DFT may not use (50 atoms): 19 s on 4 vCPUs (AMD EPYC).", "r²SCAN+U single point, 40 runs (spin-polarised): from 8 s (50 atoms, 15 k-points, light settings) to 4.8 min (100 atoms, 36 k-points) on 16 vCPUs, summing to 30 min.", "r²SCAN+U single point (50 atoms, 15 k-points, light settings): 28 s on 4 vCPUs (Intel Xeon).", "r²SCAN+U search for the lowest filling of the orbitals, 2 runs (spin-polarised, light settings): 1.8 min (50 atoms, 9 k-points) and 1.9 min (100 atoms, 4 k-points) on 16 vCPUs (Intel Xeon).", "r²SCAN+U relaxation (50 atoms, 15 k-points, spin-polarised, 6 steps): 59 s on 16 vCPUs (Intel Xeon).", "r²SCAN+U single point with band energies, 3 runs (100 atoms, spin-polarised): from 61 s (6 k-points, bands at 13 k-points) to 12 min (36 k-points, bands at 91 k-points) on 16 vCPUs, summing to 21 min.", "r²SCAN+U+SOC single point with band energies (100 atoms, 6 k-points, bands at 13 k-points): 7.9 min on 16 vCPUs (Intel Xeon).", "Together these used 17 vCPU-hours."]}}